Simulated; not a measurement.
{"property": "segregation of a dopant, solute or vacancy to a planar fault", "host": "Cu", "host_structure": "fcc", "fault": "intrinsic stacking fault on (1 1 1)", "guest": "Sb on a site of Cu", "series": ["Guests on sites of Cu at the intrinsic stacking fault on (1 1 1) in fcc Cu"], "definition": "A segregation energy is that of the cell with the guest at a site, less that with it at the reference, 11.4 Å from the fault's middle. A negative one means that the fault binds the guest.", "method": "r²SCAN, with plane waves and PAW, in a fixed periodic cell of 132 sites, in which the faults lie 23 Å apart and the guest 8.8 Å from its images. The learned potential PET-MAD, which knows no charge, relaxed 15 starts, with the guest or its neighbours pushed off each site. r²SCAN relaxed every atom, from each ideal site, keeping each start's symmetry. The plane waves faded out smoothly about a cutoff of 450 eV, with Gaussian smearing of 0.2 eV, and energies are taken to zero width. It was relaxed on 4×4×1 k-points, and its energy is on 7×7×2. The DFT code's search for lower electronic states ran on each final structure, on the coarser mesh, and included magnetic ones. PBEsol and RPBE repeated the main sites as single points on r²SCAN's structures, at 360 and 360 eV. The structures were scaled by 0.997 for PBEsol and 1.027 for RPBE, which brings the pure host to that functional's own volume. There is no spin–orbit coupling, and no vibration or temperature. Neighbours are listed out to 3.08 Å, or to 1.22 times the nearest one's distance if that is more.", "known_errors": "No segregation energy has been checked directly. The changes that they imply in an intrinsic fault's energy missed their check against four measured alloys of Cu and Ag, with 5 to 10% of solute: all fell, as measured, but the median error was 75% (8 mJ/m²), and the three of Cu fell too far. Wider or longer cells, or denser k-meshes, moved the energies of ten substitutional solutes in nonmagnetic elemental metals by 0.005 eV (5%) on average, and at most by 0.02. Larger cells weren't tried in compounds. A search with three times the starts and no symmetry changed one of 13 cases drawn at random, none of them an interstitial, by over 0.01 eV. That was Ni in TiN, by 0.06, which can leave its site in several directions. A metal's expansion is an estimate, corrected by the finer mesh's stress and a guessed stiffness, and can differ by 0.05 Å from its relaxed structure's.", "segregation_energy_on_the_site_nearest_the_fault's_middle_eV": {"r2SCAN": -0.14, "PBEsol": -0.144, "RPBE": -0.105}, "agreement": "The methods agree on the sign. They span 0.039, or 30% of their mean size.", "sites": [{"height_ang": -1.04, "segregation_energy_eV": {"r2SCAN": -0.14, "PBEsol": -0.144, "RPBE": -0.105}, "r2SCAN": {"without_the_guest": {"stacking": "hexagonal", "neighbours_ang": "9 Cu at 2.529, 3 Cu at 2.535", "bader_charge_e": 0.0}, "neighbours_ang": "6 Cu at 2.607, 6 Cu at 2.631", "move_off_the_site_ang": 0.0, "bader_charge_e": 0.08, "segregation_on_the_coarser_mesh_eV": -0.121}}, {"height_ang": -3.1, "segregation_energy_eV": {"r2SCAN": -0.062, "PBEsol": -0.065, "RPBE": -0.045}, "r2SCAN": {"without_the_guest": {"stacking": "cubic", "neighbours_ang": "12 Cu at 2.528", "bader_charge_e": 0.0}, "neighbours_ang": "6 Cu at 2.606, 3 Cu at 2.628, 3 Cu at 2.633", "move_off_the_site_ang": 0.0, "bader_charge_e": 0.09, "segregation_on_the_coarser_mesh_eV": -0.065}}, {"height_ang": -5.17, "segregation_energy_eV": {"r2SCAN": -0.007}, "r2SCAN": {"without_the_guest": {"stacking": "cubic", "neighbours_ang": "12 Cu at 2.528", "bader_charge_e": 0.0}, "neighbours_ang": "6 Cu at 2.606, 6 Cu at 2.631", "move_off_the_site_ang": 0.0, "bader_charge_e": 0.09, "segregation_on_the_coarser_mesh_eV": -0.02}}, {"height_ang": -9.3, "segregation_energy_eV": {"r2SCAN": 0.001}, "r2SCAN": {"without_the_guest": {"stacking": "cubic", "neighbours_ang": "12 Cu at 2.528", "bader_charge_e": 0.0}, "neighbours_ang": "6 Cu at 2.606, 6 Cu at 2.631", "move_off_the_site_ang": 0.0, "bader_charge_e": 0.09, "segregation_on_the_coarser_mesh_eV": 0.0}}, {"height_ang": 11.36, "role": "the reference", "stands_at_eV": 0.0, "r2SCAN": {"without_the_guest": {"stacking": "cubic", "neighbours_ang": "12 Cu at 2.528", "bader_charge_e": 0.0}, "neighbours_ang": "6 Cu at 2.606, 6 Cu at 2.632", "move_off_the_site_ang": 0.0, "bader_charge_e": 0.08}}], "change_in_the_fault's_energy_for_each_percent_of_those_sites_mJ_per_m2": {"about": "It's an estimate for dilute guests spread at random, with no segregation. One part sums the energies on the 6 atomic planes of Cu nearest the fault, and is uncertain by about 0.9, from the reference alone. The other is from the fault's own stress, as each per cent changes the lattice by +0.337%, taken as alike along all axes.", "r2SCAN": -11.0, "its_parts": {"from_the_sites": -12.1, "from_the_lattice": 1.1}}, "relaxation_volume_at_the_reference_from_the_cell's_pressure_r2SCAN_ang3": 11.6, "clean_fault_r2SCAN": {"energy_mJ_per_m2": 50.4, "expansion_along_the_normal_ang": 0.01, "volume_for_each_site_ang3": 11.43}, "perfect_crystal_r2SCAN": {"space_group": "Fm-3m (225)", "unstrained_cell_to_which_the_indices_refer": {"a_ang": 3.576, "b_ang": 3.576, "c_ang": 3.576, "alpha": 90.0, "beta": 90.0, "gamma": 90.0}, "bulk_modulus_at_fixed_shape_and_sites_GPa": 162}, "structures_r2SCAN": {"about": "The atoms are those nearest the guest, in Å from it, with z along the fault's normal.", "cell_ang": [[7.585, -4.379, 0.0], [0.0, 8.759, 0.0], [0.0, 0.0, 22.719]], "at_a_height_of_-1.04_ang": ["Sb 0.000 0.000 0.000", "Cu 1.309 2.254 -0.004", "Cu 2.607 0.007 -0.004", "Cu -1.297 -2.261 -0.004", "Cu 1.297 -2.261 -0.004", "Cu -2.607 0.007 -0.004", "Cu -1.309 2.254 -0.004", "Cu 1.306 0.754 2.155", "Cu 0.000 -1.508 2.155", "Cu -1.306 0.754 2.155", "Cu 1.305 0.754 -2.159", "Cu 0.000 -1.507 -2.159", "Cu -1.305 0.754 -2.159", "Cu -2.533 -1.462 -2.096", "Cu 2.533 -1.462 -2.096", "Cu 0.000 2.924 -2.096", "Cu -2.533 -1.463 2.097", "Cu 2.533 -1.463 2.097", "Cu 0.000 2.925 2.097", "Cu 0.000 0.000 4.177", "Cu -3.788 -2.187 -0.003", "Cu 0.000 4.374 -0.003", "Cu 3.788 -2.187 -0.003", "Cu 1.265 -3.665 2.094", "Cu -2.541 2.928 2.094", "Cu 1.264 -3.665 -2.094", "Cu -2.542 2.927 -2.094", "Cu -1.266 -0.731 -4.179", "Cu 0.000 1.462 -4.179", "Cu 1.266 -0.731 -4.179"], "at_the_reference": ["Sb 0.000 0.000 0.000", "Cu 1.303 2.257 0.000", "Cu 2.606 0.000 0.000", "Cu -1.303 -2.257 0.000", "Cu 1.303 -2.257 0.000", "Cu -2.606 0.000 0.000", "Cu -1.303 2.257 0.000", "Cu 1.306 0.754 -2.157", "Cu -1.306 -0.754 2.157", "Cu 1.306 -0.754 2.157", "Cu 0.000 -1.508 -2.157", "Cu 0.000 1.508 2.157", "Cu -1.306 0.754 -2.157", "Cu 2.534 1.463 2.094", "Cu -2.534 -1.463 -2.094", "Cu 0.000 -2.926 2.094", "Cu 2.534 -1.463 -2.094", "Cu -2.534 1.463 2.094", "Cu 0.000 2.926 -2.094", "Cu 3.793 2.190 0.000", "Cu 0.000 4.379 0.000", "Cu 3.793 -2.190 0.000", "Cu 2.541 -2.927 2.087", "Cu 1.265 -3.664 -2.087", "Cu -1.265 3.664 2.087", "Cu -2.541 2.927 -2.087", "Cu 1.266 0.731 4.176", "Cu -1.266 -0.731 -4.176", "Cu 0.000 -1.461 4.176", "Cu 1.266 -0.731 -4.176"]}, "run_times": ["r²SCAN relaxation of the perfect crystal, in the DFT code (1 atoms): 12 s on 8 vCPUs (AMD EPYC).", "r²SCAN relaxation of a fault, with single points of it and of the perfect crystal, in the DFT code (11 atoms): 221 s on 16 vCPUs (AMD EPYC).", "a search of a guest's sites and forms on the learned potential PET-MAD (132 atoms): 68 s on 16 vCPUs (Intel Xeon).", "r²SCAN runs of the wide cell without a guest, in the DFT code, 2 runs (132 atoms): 41 to 160 s each on 16 vCPUs (AMD EPYC).", "r²SCAN relaxation and single point of a guest at one site, in the DFT code, 5 runs (132 atoms): 601 to 1,255 s each on 16 vCPUs (AMD EPYC).", "PBEsol search for the perfect crystal's volume, in the DFT code (1 atoms): 4 s on 8 vCPUs (AMD EPYC).", "PBEsol single points on r²SCAN's structures, in the DFT code, 3 runs (132 atoms): 258 to 468 s each on 16 vCPUs (AMD EPYC).", "RPBE search for the perfect crystal's volume, in the DFT code (1 atoms): 6 s on 8 vCPUs (AMD EPYC).", "RPBE single points on r²SCAN's structures, in the DFT code, 3 runs (132 atoms): 262 to 446 s each on 16 vCPUs (AMD EPYC)."]}